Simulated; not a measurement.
{"formula": "MnTaO4", "space_group": "P2/c", "property": "magnetic ordering temperature, exchange couplings and magnons", "method": {"name": "r²SCAN+U (U = 1.7 eV on Mn) fit to collinear orders' energies, with a classical Monte Carlo", "program": "The DFT code and UppASD 6.0.2", "known_error": "On oxides and fluorides with a U it was mostly too low, and came within a quarter of the measured ordering temperature for 7 of 9 in our first test but only 1 of 11 in a second, where it gave 0.1 to 2 times the measured one, and it was far too high for a ferromagnetic iodide."}, "notes": ["The couplings are from the energies of collinear orders, with the relaxed crystal held. 21 runs were made, in cells of up to 24 atoms. The k-meshes have 72 to 144 points.", "The magnons are from linear spin-wave theory without anisotropy.", "The Curie–Weiss temperature is much rougher than an ordering temperature, and can have the wrong sign where couplings compete.", "A coupling's neighbours are the number of such pairs that an atom of its first site has, on average.", "With the same couplings, quantum spins S would have mean-field and Curie–Weiss temperatures (S + 1)/S times as large as these classical ones.", "With a U the couplings and magnons may still be too strong. Classical spins order too low, which can hide that in the temperature.", "The values leave out spin–orbit coupling.", "The remaining notes are on the crystal's structure and ground state.", "In our tests on oxides, the gap in r²SCAN with a U missed measured ones by 0.5 eV on average, and was about as often too wide as too narrow.", "r²SCAN+U can choose the wrong magnetic order, or give one to a crystal that really has none."], "caution": "The crystal's structure or ground state is in some doubt; see the notes after the results.", "structure": {"cell": {"a": 4.653, "b": 5.695, "c": 4.977, "beta": 92.21}, "sites": [["Mn", "2e", 0, 0.1575, 0.25], ["Ta", "2f", 0.5, 0.6681, 0.25], ["O", "4g", 0.2277, 0.124, 0.5714], ["O", "4g", 0.2779, 0.3866, 0.072]], "relaxed_in": "r²SCAN+U (U = 1.7 eV on Mn)", "starting_structure": "a calculated one from the Alexandria database"}, "values": {"neel_temperature_K": 37, "mean_field_temperature_K": 64, "curie_weiss_temperature_K": -37, "model_keeps_the_order": true, "magnon_bandwidth_meV": 10, "fastest_magnon_speed_km_per_s": 3.2, "slowest_magnon_speed_km_per_s": 1.7, "mean_spins_with_what_they_induce_μB": {"Mn": 4.0}, "chief_couplings": [{"pair": "Mn–Mn", "distance_Å": 3.07, "neighbours": 2, "spins": "opposed", "J_meV": -6.08}, {"pair": "Mn–Mn", "distance_Å": 4.63, "neighbours": 2, "spins": "opposed", "J_meV": -0.29}, {"pair": "Mn–Mn", "distance_Å": 4.65, "neighbours": 2, "spins": "opposed", "J_meV": -0.47}, {"pair": "Mn–Mn", "distance_Å": 4.98, "neighbours": 2, "spins": "parallel", "J_meV": 0.22}, {"pair": "Mn–Mn", "distance_Å": 5.49, "neighbours": 2, "spins": "parallel", "J_meV": 0.47}, {"pair": "Mn–Mn", "distance_Å": 6.49, "neighbours": 2, "spins": "parallel", "J_meV": 1.08}, {"pair": "Mn–Mn", "distance_Å": 6.68, "neighbours": 2, "spins": "opposed", "J_meV": -0.17}, {"pair": "Mn–Mn", "distance_Å": 7.35, "neighbours": 4, "spins": "opposed", "J_meV": 0.26}]}, "ground_state": {"method": "r²SCAN+U", "program": "dft", "energy_above_hull_meV_per_atom": 8, "magnetic_order": "antiferromagnetic"}, "notes_on_the_results": {"notes": ["They are fitted to E = −Σ J e·e over pairs of unit vectors, so a positive J favours parallel spins. There are 9 couplings, out to 7.4 Å, which take in those of longer bonds. Of the couplings, 1 is too small to tell from none, and taken as none. The fit has no separate term for 3 bonds within that reach, the shortest at 5.65 Å, so their couplings are either missing or taken in by others. The fit misses the energies by 0.05 meV per spin, where those energies span 16 meV per spin.", "All of one atom's couplings add up to: Mn +16.5 meV. In such a sum each counts as positive where it favours this order. In the model, parallel spins lie 13 meV per spin above this order, with the structure held.", "In the model this order is stable against every small turn, so no spiral, canting or other order lies lower.", "The remaining notes are on the crystal's structure and ground state.", "The crystal lies 8 meV per atom above another structure of this formula, one from the Materials Project in space group P-1."]}, "run_times": {"this_property": ["r²SCAN+U single point, 19 runs (24 atoms, spin-polarised): from 11 s to 20 s (both of those: 80 k-points) on 16 vCPUs (AMD EPYC), summing to 4.9 min.", "r²SCAN+U single point, 2 runs (12 atoms, 144 k-points, spin-polarised): 17 to 23 s each on 4 vCPUs (AMD EPYC).", "UppASD, classical Heisenberg Monte Carlo temperature scan with the model's ground state and spin waves (4 spins and 36 couplings per cell, supercells of some thousands of spins): 17 s on 16 vCPUs (AMD EPYC).", "Together these used 86 vCPU-minutes."]}}